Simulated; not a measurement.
{"formula": "Li2PaSe3", "space_group": "Immm", "property": "magnetic ground state among collinear orders", "method": {"name": "r²SCAN+rVV10", "program": "dft", "known_error": "On compounds of Ce, Yb and the actinides in our tests, it told rightly whether a magnet has a net moment or is an antiferromagnet in 29 of 41, and gave moments to 30 of 43 that have no magnetic order. Its competing phases and elements may have used any of our builds. Put on one zero, their energies agreed within 0.13 meV per atom in nine of ten, but about one magnetic run in fifty ended in another state."}, "notes": ["The moments are spins alone, and a site's is that within a sphere whose radius is about 0.4 of its atom's shortest bond.", "The values with spin–orbit coupling rest on a further run, with no atom moved and the spins started along c. All the others leave it out.", "Few compounds of Pa have been made, so a missing competing phase is likelier than usual.", "A partly filled 5f shell has several states in r²SCAN, and a calculation can end in one that is up to 0.1 eV per atom above the lowest, with another gap and another ranking of the magnetic orders.", "The moments on protactinium are the spins alone, without the orbital moment, which opposes the spin and is usually as large or larger. The real moments on protactinium, and their order, may be quite different, or they may vanish.", "The fillings of the 5f orbitals in these states weren't compared, so some of the difference between them may not be a coupling of the spins.", "r²SCAN puts the filled 5f levels of protactinium too high and the empty ones too low, so the real gap may be much wider than r²SCAN's.", "With spin–orbit coupling a gap in r²SCAN+rVV10 is usually too narrow, so it needn't be nearer the real one than the gap without."], "caution": "Some of these results are doubtful; see the notes after them.", "structure": {"cell": {"a": 4.101, "b": 5.675, "c": 11.802}, "sites": [["Li", "4i", 0, 0, 0.3388], ["Pa", "2a", 0, 0, 0], ["Se", "2d", 0.5, 0, 0.5], ["Se", "4j", 0.5, 0, 0.1678]], "relaxed_in": "r²SCAN+rVV10", "starting_structure": "a calculated one, made by putting other elements into a structure from the Materials Project or the Crystallography Open Database and relaxing it with the learned potential PET-OMat"}, "values": {"magnetic_order": "antiferromagnetic", "kind_of_order_is_decided_in_this_method": true, "net_moment_μB_per_formula_unit": 0.0, "site_moments_μB": {"Pa": [0.98, -0.98]}, "with_spin_orbit": {"sizes_of_spin_moments_μB": {"Pa": 0.89}}, "without_it_on_the_same_k_points": {"sizes_of_spin_moments_μB": {"Pa": 0.98}}, "list_of_orders": [{"order": "the ground state's order (spins opposed in all of the Pa–Pa pairs at 4.04 Å, all at 5.66 Å and half at 6.87 Å)", "energy_meV_per_magnetic_atom": -82}, {"order": "spins opposed in half of the Pa–Pa pairs at 4.04 Å, all at 5.66 Å and half at 6.87 Å", "energy_meV_per_magnetic_atom": -81}, {"order": "spins opposed in none of the Pa–Pa pairs at 4.04 Å, all at 5.66 Å and half at 6.87 Å", "energy_meV_per_magnetic_atom": -81}, {"order": "parallel spins", "energy_meV_per_magnetic_atom": 0}]}, "ground_state": {"method": "r²SCAN+rVV10", "program": "dft", "energy_above_hull_meV_per_atom": 0}, "notes_on_the_results": {"notes": ["By their coarse meshes of k-points, the list's energies can be several meV off.", "The crystal's relaxation began in space group C2/m with 6 atoms in the primitive cell, and ended within 0.03 Å of the higher symmetry of space group Immm.", "Spins are opposed in all of the Pa–Pa pairs at 4.10 Å and in all at 5.68 Å. The spins form alternating (110) layers, 3.3 Å apart. The pairs that Se bridges at over 140° are Pa–Se–Pa at 5.68 Å (180°), all opposed.", "This is the lowest state found from 12 collinear starts. The list's distances and energies, per Pa, are from rougher runs with fewer k-points, on the structure relaxed from parallel spins. With the two compared states relaxed and with the full k-points, this state lies 94 meV per Pa below parallel spins. The list leaves out further states, from +0.1 up. In the list, the state at 0 is a metal."]}}